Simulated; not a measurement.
{"formula": "CeNi2B2C", "space_group": "I4/mmm", "property": "magnetic moments under pressure", "method": {"name": "r²SCAN, from cells of slightly less and more volume with the shape and atoms relaxed, at 0 K", "program": "dft", "known_error": "In our tests of r²SCAN on three strongly magnetic metals, the net moment's fall with pressure was within 12% of the measured one in two of them, but three times too small in YFe₂, and in 29 crystals whose d ln m/d ln V was 1 or more, another meta-GGA found no magnetic order in half, and typically differed by a factor of two in the rest."}, "notes": ["The remaining notes are on the crystal's structure and ground state.", "r²SCAN leaves the 4f electron of trivalent Ce at the Fermi level, which can make an insulator a metal. A partly filled 4f shell has several states in r²SCAN, and a calculation can end in one that is up to 0.1 eV per atom above the lowest.", "r²SCAN can give a metal moments that are too large, or that the real one lacks, and can choose the wrong order."], "structure": {"cell": {"a": 3.633, "c": 10.104}, "sites": [["Ce", "2a", 0, 0, 0], ["Ni", "4d", 0, 0.5, 0.25], ["B", "4e", 0, 0, 0.3518], ["C", "2b", 0, 0, 0.5]], "relaxed_in": "r²SCAN", "starting_structure": "a calculated one from the Materials Project"}, "values": {"log_moment_slope_with_log_volume": 5.57, "hydrostatic_bulk_modulus_GPa": 179}, "ground_state": {"method": "r²SCAN", "program": "dft", "energy_above_hull_meV_per_atom": 0, "magnetic_order": "ferromagnetic"}, "notes_on_the_results": {"notes": ["With 2% less and more volume (steps of 0.02 in ln V), and the shape and atoms relaxed, in the same magnetic order, the pressure changes by +3.77 and −3.39 GPa, which is a bulk modulus of 179 GPa. Each 1% of volume changes a by 0.37% and c by 0.26%.", "The integral of the spin density's size, which is 0.12 μB per atom, changes by −11.62% when squeezed and by +10.66% when stretched, so d ln m/d ln V is 5.57. The net moment changes by −0.033 and +0.026 μB per formula unit."]}, "run_times": {"this_property": ["r²SCAN relaxation in a fixed cell, 7 runs (6 atoms, 1,600 k-points, spin-polarised): from 39 s (1 step) to 76 s (3 steps) on 16 vCPUs (AMD EPYC), summing to 6.3 min."]}}